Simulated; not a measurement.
{"formula": "Ag3InSn2", "space_group": "Cmcm", "property": "orbital make-up of the electronic states", "method": {"name": "r²SCAN, with Löwdin's projections of the states", "program": "our DFT code", "known_error": "In our tests on 61 crystals, our DFT code and VASP agreed within 0.05 eV on a centre and 1 point on a share nine times in ten, but another choice of orbitals often changes a share by 10 to 60% of itself, and typically moves a centre by 0.1 eV, or by 0.3 for an early metal's d and 0.7 for a metal's p."}, "notes": ["Our DFT code projects the states on free atoms' orbitals, made orthogonal by Löwdin's method, and our own script averages over energy, so counts and shares are approximate.", "A shell's centre is the mean energy of the middle 80% of its filled states, over all its element's atoms, and its marks are the means around their 10% and 90% points. Its count includes its share of the bonds, so a formally empty shell has one too.", "Energies are from the Fermi level, and states are counted down to −12 eV, or −17 for In 5s, In 5p, Sn 5s and Sn 5p. A shell may have gaps between its marks, so its centre is a mean and needn't be a level. Weight in a distant band can pull a mark far out, and the centre too.", "Densities of states are of both spins, and are converged to about 5%, except beside narrow peaks and in dips. Those at the Fermi level are averaged over about 0.1 eV, so beside a steep edge they take in its tail.", "The rest of the states lies in shells that aren't named, such as most elements' outer s, or in no orbital, as between the atoms. Most metals' empty p shells aren't projected on, so their neighbours' counts and shares take in part of that weight.", "These states are calculated without spin–orbit coupling, which would split In 5p and Sn 5p.", "The remaining notes are on the crystal's structure and ground state.", "r²SCAN puts grey tin, the reference for Sn, about 0.1 eV per atom too far below white tin, the metal (against the real difference in Mehl et al., arXiv:2010.07168). So a metal's formation energy can be about 0.1 eV too high for each Sn atom, as our fit to measured intermetallics also finds, with a wide scatter. That changes its energy above the hull only where elemental Sn is a competing phase."], "values": {"filled_shells": {"Ag 4d": {"electrons_per_atom": 9.8, "centre_eV": -5.3, "lower_mark_eV": -6.3, "upper_mark_eV": -4.3}, "In 5s": {"electrons_per_atom": 1.5, "centre_eV": -5.28, "lower_mark_eV": -7.9, "upper_mark_eV": -1.2}, "In 5p": {"electrons_per_atom": 2.1, "centre_eV": -3.15, "lower_mark_eV": -7.7, "upper_mark_eV": -0.5}, "Sn 5s": {"electrons_per_atom": 1.7, "centre_eV": -7.1, "lower_mark_eV": -9.4, "upper_mark_eV": -2.0}, "Sn 5p": {"electrons_per_atom": 2.7, "centre_eV": -3.01, "lower_mark_eV": -6.6, "upper_mark_eV": -0.6}}, "states_at_the_fermi_level_per_eV_per_atom": 0.26, "mean_states_per_eV_per_atom_in_ranges_from_the_fermi_level": {"−1.5 to 0 eV": 0.38, "−0.3 to 0 eV": 0.3, "0 to 0.3 eV": 0.33, "0 to 1.5 eV": 0.35}, "shares_at_the_fermi_level_percent": {"Sn 5p": 46, "In 5p": 19, "Sn 5s": 9, "Ag 4d": 8, "In 5s": 7, "the rest": 11}, "states_at_the_fermi_level_per_eV_per_atom_of_its_element": {"Ag 4d": 0.044, "In 5s": 0.1, "In 5p": 0.3, "Sn 5s": 0.07, "Sn 5p": 0.36}}, "structure": {"cell": {"a": 11.33, "b": 8.433, "c": 5.647}, "sites": [["Ag", "4a", 0, 0, 0], ["Ag", "8e", 0.3361, 0, 0], ["In", "4c", 0, 0.294, 0.25], ["Sn", "8g", 0.1673, 0.798, 0.25]], "relaxed_in": "r²SCAN", "starting_structure": "a calculated one from the Alexandria database"}, "ground_state": {"method": "r²SCAN", "program": "our DFT code", "energy_above_hull_meV_per_atom": 96, "magnetic_order": "none"}, "notes_on_the_results": {"notes": ["Within 1.5 eV of the Fermi level the density of states, per eV and atom and averaged over about 0.1 eV, is highest (0.42) at −1.40 eV. Within 1.5 eV of the Fermi level it is lowest (0.26) at the Fermi level."]}, "run_times": {"this_property": ["Our DFT code, r²SCAN single point with density of states (12 atoms, 252 k-points, 1,200-point k-mesh for the density of states): 44 s on 16 vCPUs (AMD EPYC)."]}}